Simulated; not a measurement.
{"formula": "Cs2La10Co2I17", "space_group": "C2/m", "property": "magnetic ground state among collinear orders", "method": {"name": "r²SCAN+rVV10", "program": "dft", "known_error": "On insulators without a U in our tests, it told rightly whether a magnet has a net moment or is an antiferromagnet in 124 of 135, missed measured ordered moments by 0.4 μB on average, and gave an order to 9 of 22 that really have none. Its competing phases and elements may have used any of our builds. Put on one zero, their energies agreed within 0.13 meV per atom in nine of ten, but about one magnetic run in fifty ended in another state."}, "notes": ["The moments are spins alone, and a site's is that within a sphere whose radius is about 0.4 of its atom's shortest bond.", "A label such as La4 counts that element's sites, in the structure's order.", "The values with spin–orbit coupling rest on a further run, with no atom moved and the spins started along c. All the others leave it out."], "caution": "Some of these results are doubtful; see the notes after them.", "structure": {"cell": {"a": 13.892, "b": 19.122, "c": 9.675, "beta": 94.78}, "sites": [["Cs", "4g", 0, 0.3303, 0], ["La", "4i", 0.0722, 0, 0.665], ["La", "4i", 0.2005, 0, 0.1994], ["La", "4i", 0.3349, 0, 0.5629], ["La", "8j", 0.1393, 0.1545, 0.431], ["Co", "4i", 0.1502, 0, 0.4262], ["I", "2a", 0, 0, 0], ["I", "4i", 0.2863, 0, 0.8776], ["I", "4i", 0.4382, 0, 0.2724], ["I", "8j", 0.0724, 0.1735, 0.7423], ["I", "8j", 0.1393, 0.3313, 0.4165], ["I", "8j", 0.2257, 0.1677, 0.1379]], "relaxed_in": "r²SCAN+rVV10", "starting_structure": "a calculated one from the Open Quantum Materials Database"}, "values": {"magnetic_order": "antiferromagnetic", "kind_of_order_is_decided_in_this_method": true, "net_moment_μB_per_formula_unit": 0.0, "site_moments_μB": {"La4": [0.05, -0.05], "Co": [0.26, -0.26]}, "with_spin_orbit": {"sizes_of_spin_moments_μB": {"Co": 0.26}}, "without_it_on_the_same_k_points": {"sizes_of_spin_moments_μB": {"Co": 0.26}}, "list_of_orders": [{"order": "the ground state's order (spins opposed in all of the Co–Co pairs at 8.93 Å, none at 9.71 Å and none at 10.02 Å)", "energy_meV_per_magnetic_atom": -1.3}, {"order": "parallel spins", "energy_meV_per_magnetic_atom": 0}, {"order": "spins opposed in all of the Co–Co pairs at 8.93 Å, all at 9.71 Å and half at 10.02 Å", "energy_meV_per_magnetic_atom": 0.3}, {"order": "spins opposed in all of the Co–Co pairs at 8.93 Å, none at 9.71 Å and all at 10.02 Å", "energy_meV_per_magnetic_atom": 0.9}]}, "ground_state": {"method": "r²SCAN+rVV10", "program": "dft", "energy_above_hull_meV_per_atom": 0}, "notes_on_the_results": {"notes": ["By their coarse meshes of k-points, the list's energies can be several meV off.", "Spins are parallel out to 4.52 Å, and opposed in all of the Co–Co pairs at 8.93 Å and in all at 9.67 Å. The spins form (001) layers 1.4 to 8.2 Å apart, two up and two down.", "This is the lowest state found from 18 collinear starts. The list's distances and energies, per Co, are from rougher runs with fewer k-points, on the structure relaxed from parallel spins. With the two compared states relaxed and with the full k-points, this state lies 1.4 meV per Co below parallel spins. The list leaves out further states, from +1.5 up.", "The ground state's band edges weren't searched for again with spin–orbit coupling, so its gap with that may be too wide.", "In r²SCAN+rVV10, a gap as narrow as this crystal's is often half the real one, or less."]}}